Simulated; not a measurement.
{"formula": "La21Fe8C12Bi7", "space_group": "Fm-3m", "property": "surface energy and work function", "of": {"face": "(1 0 0)", "terminations": ["half a plane of C, with 4 La at 0.53 Å beneath it as cut", "half a plane of C, with La5Bi5 at 1.78 Å beneath it as cut"]}, "method": {"name": "r²SCAN on a slab", "program": "dft", "known_error": "In our r²SCAN tests on four faces of Fe and Ni, work functions were 0.25 to 1.0 eV too low, and Fe's mean surface energy matched measurement; other magnets' are untested."}, "notes": ["The slab was started in the crystal's magnetic order, and no other was tried at the face.", "The surface stress is rough: in our test on one face of a metal, it went from 0.8 to 1.9 N/m with the mesh and the thickness.", "The moments are sizes, for each element's outermost atoms, however deep those lie. Each is within a sphere whose radius is about 0.4 of its atom's shortest bond, so a change in that bond at the face changes the value by that alone.", "The cut leaves half of one plane on each side, and a face that ends in a whole plane can have very different values.", "The cut breaks 14.5 La–La (3.95 to 4.04 Å), 12.3 La–Bi (3.46 to 4.04 Å), 2.9 La–C (2.57 to 2.67 Å), 2.9 La–Fe (3.29 Å) and 1.4 Fe–C (1.95 Å) bonds per nm², for the two new faces together.", "The slab's two sides differ, so its energy and stress are their means, and any pair of numbers is in the order of the terminations.", "The slab is bare and stoichiometric. A learned potential (PET-OMat) chose its cut and starting positions, from which r²SCAN relaxed it, with its middle held. A reconstruction may have been missed, and no other thickness was tried.", "The values leave out spin–orbit coupling.", "The remaining notes are on the crystal's structure and ground state.", "r²SCAN can give a metal moments that are too large, or that the real one lacks, and can choose the wrong order."], "caution": "Some of these results are doubtful; see the notes after them.", "structure": {"cell": {"a": 16.647}, "sites": [["La", "4a", 0, 0, 0], ["La", "32f", 0.1389, 0.1389, 0.1389], ["La", "48i", 0.5, 0.1716, 0.1716], ["Fe", "32f", 0.3052, 0.3052, 0.3052], ["C", "48g", 0.1068, 0.25, 0.25], ["Bi", "4b", 0.5, 0.5, 0.5], ["Bi", "24e", 0.207, 0, 0]], "relaxed_in": "r²SCAN", "starting_structure": "a measured one from the Crystallography Open Database", "slab": {"atoms": 96, "thickness_A": 16.7, "surface_cell": {"a": 11.76, "b": 11.76, "gamma": 90.0}}}, "values": {"mean_surface_energy_J_per_m2": 0.85, "work_function_eV": [2.75, 3.1], "mean_tensile_surface_stress_averaged_over_directions_N_per_m": 0.9, "outer_atoms_move_out_from_slab_middle_A": [{"C": -0.36}, {"C": -2.16}], "moment_within_spheres_of_topmost_atoms_μB": [{"Fe": {"least": 1.59, "greatest": 2.37}}, {"Fe": 2.06}], "their_moment_within_spheres_in_the_crystal_μB": [{"Fe": 2.01}, {"Fe": 2.01}]}, "ground_state": {"method": "r²SCAN", "program": "dft", "energy_above_hull_meV_per_atom": 0, "magnetic_order": "antiferromagnetic"}, "notes_on_the_results": {"notes": ["Relaxing forms new C–C bonds of 1.36 Å.", "It moves C atoms by up to 2.2 Å, so the values are of a face that has rearranged, and may no longer end as it was cut.", "Another cut of this face gives 0.82 J/m², as the mean of its two sides.", "The remaining notes are on the crystal's structure and ground state.", "In its magnetic order, a distortion shifts atoms by up to 0.02 Å, which is averaged out in the structure that is given."]}, "run_times": {"this_property": ["The learned potential PET-OMat, first guess at the structure, which DFT may not use (96 atoms): 16 s on 4 vCPUs (AMD EPYC).", "The learned potential PET-OMat, screening and relaxations of candidate slabs, 2 runs (at most 96 atoms): 60 s (1 face) and 81 s (2 faces) on 16 vCPUs (Intel Xeon).", "r²SCAN relaxation in a fixed cell, 3 runs (96 atoms, spin-polarised, cell with vacuum): from 7.8 min (16 k-points, 7 steps) to 13 min (12 k-points, 8 steps) on 32 vCPUs (AMD EPYC), summing to 29 min.", "r²SCAN single point, 5 runs (96 atoms, spin-polarised): from 3.6 min (100 k-points) to 14 min (25 k-points, cell with vacuum) on 16 vCPUs (AMD EPYC), summing to 50 min.", "Together these used 30 vCPU-hours.", "These runs were for 3 cuts of its faces together."]}}